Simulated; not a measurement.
{"title": "A matched pair for the selective deposition of Mo: Mo(CO)₆, with PhNMe₂ as the inhibitor, on TiN(100) and on SiO₂", "precursor": "Mo(CO)₆ [hexacarbonylmolybdenum]", "inhibitor": "PhNMe₂ [N,N-dimethylaniline]", "co-reactant": "H₂ [hydrogen]", "series": ["Selective deposition: each precursor, after PhNMe₂ [N,N-dimethylaniline], on two surfaces. The first is bare TiN(100), and the second is amorphous SiO₂ with 4.1 OH per nm²", "Selective deposition: Mo(CO)₆ [hexacarbonylmolybdenum], after each inhibitor, on two surfaces. The first is bare TiN(100), and the second is amorphous SiO₂ with 4.1 OH per nm²"], "method": "Plane-wave PAW DFT, on periodic slabs. Learned potentials quenched any glass and proposed the poses and paths, and r²SCAN+rVV10 refined the lowest, so it gives the structures, bond lengths and charges. The other functionals' energies are single points on those structures, with hybrids only where the slab has a gap. A lower pose or path may exist, and only a few sorts of first reaction were searched. On a layer those were up to three sorts at what is left of the surface, and one attack on the inhibitor.", "known_errors": "Such calculations failed our test of whether they predict a measured selectivity. A kinetic rule, which we fixed beforehand, turned their energies into a call of growth on one surface, on the other, or with no selectivity. It was right for 22 of 50 published cases (44%), where always saying “no selectivity” is right for 25. Of the 25 selective cases it got 6 and had 3 backwards, and it called 9 of the other 25 selective. Where all the functionals agreed it was right for 19 of 38. On 24 further cases it got 11, as does that same guess. This tests the slabs, the energies and that rule together, and says nothing of any one energy's accuracy. The simpler comparisons of rates that are given here weren't tested themselves, and neither they nor the methods' agreement should be read as a forecast of whether or where a film grows. Each surface is one small, ideal patch, which is taken to stay as it is. A rate is that of the most reactive site that was found, however scarce, so a face with few such sites can seem as reactive as one with many. Steps, grain boundaries, dirt, later reactions, the precursor's decomposition in the gas and the growth of nuclei are left out, so a ratio of first steps' rates isn't a film's selectivity. This method's transition states missed our check against measurements: r²SCAN+rVV10 put 18 of 19, mostly of small molecules on silicon and metals, lower against the gas than experiments do, and was off by 0.38 eV on average (76% of their mean size, or 3.7 decades in a rate at 250 °C), and rev-vdW-DF2 by 0.30 eV (59%). A second check judged r²SCAN+rVV10's mean errors by pass marks that we fixed beforehand. Its measurements are mostly of small molecules, and its desorptions mostly of weakly bound ones, near 200 K. The 55 free-energy barriers to desorption from metals were 22% off, mostly too high, which passes, but is no better than guessing one value for all (rev-vdW-DF2 was 30% off, mostly too low, and misses). Without Au and Ag r²SCAN+rVV10's error is 32%, which would miss. The 31 on bare oxides and graphite were 18% off, which passes (rev-vdW-DF2 was 29% off, and misses). The 20 prefactors of desorption were 1.5 decades off, mostly too high, which only just passes, but is no better than guessing one value for all. The 16 free-energy barriers to a first reaction on metals were 26% off, mostly too low, which misses (rev-vdW-DF2 was 26% off, mostly too low, and misses). The 14 free-energy barriers to a layer's decomposition on metals were 51% off, mostly too high, which misses, and is no better than guessing one value for all (rev-vdW-DF2 was 50% off, and misses). The worst was four times too high, in a perfect layer that left its fragments no free site, and 3 more layers gave no value. The 10 chances that a precursor reacts at a collision were 4.2 decades off, too high in 8, which misses, and is no better than guessing one value for all (rev-vdW-DF2 was 4.0 decades off, too high in 8, and misses). About half of those references are our estimates from the dose that saturates a face, whereas the calculation is for its best site. The 12 chances that H₂ or CH₄ reacts at a collision with a metal were 1.6 decades off, too high in 12, which passes (rev-vdW-DF2 was 1.0 decades off, too high in 10, and passes). The 43 full layers' densities were 27% off, which misses. On metals the outcome was right for 42 of 43 molecules that react on heating, and 18 of 27 that leave whole, which misses. Another 5 of its slowest cases hadn't ended. No rate was checked for a precursor of Mo, Ru or Hf, on a native oxide, or for any precursor on a layer. The SiO₂ slab isn't in its lowest form. The values here count from the slab as it was prepared, unless they say otherwise.", "definitions": "Energies are electronic ones, in eV, with no zero-point term. A binding energy, a top and a reaction energy count from the surface and the molecule apart, and are negative where they lie lower. A reaction's top is its highest saddle, or what stands in for one, and its products may lie higher still. Its barrier is that top above the whole molecule's bound state, as it's given. No barrier was searched between that state and the gas or a path's start, so the desorption barrier is taken as the binding's size. A reaction's values are those of the site where its path was followed, and its product may lie lower at another. A table of the fastest reaction's rates takes each method's own fastest at each temperature. But on a layer each reaction's way in from the gas was followed too, and gives the top where it's the harder step. A layer's loss counts from the intact layer, with any co-reactant apart. It's that of one of the better-held molecules, so a weaker one may go sooner, and the last ones later. A method that has no value for it is given r²SCAN+rVV10's in the fates. Those and the uptakes are a freshly dosed layer's, before any co-reactant. A star marks what is bound to the surface, and ·H a molecule or ligand that has taken up a hydrogen.", "rates": {"about": "Rates are by transition-state theory, from each named method's energies on r²SCAN+rVV10's structures, with a value for each temperature. The spread is the range of the methods' logarithms. rev-vdW-DF2 and optB88-vdW are close kin, so their agreement shows little. Gases are ideal, with their translation, rigid rotation, symmetry number and spin. Calculated vibrations are r²SCAN+rVV10's harmonic ones, of the whole molecule and of the surface's light atoms that it engages. A small imaginary one counts as real, and any under 50 cm⁻¹ is raised to that. Estimated vibrations come from a rule of ours, which turns a gas's rigid motions into soft vibrations and is fitted to calculated ones, so their prefactors are only typical ones. On 919 calculated states, most of them outside that fit, it misses the free energy's thermal part by 12% on average (about 13-fold in a rate at 280 °C), and by far more with bulky ligands, so it's shifted to match a like calculated state where there is one. For a bulky precursor that is bonded or reacting on an insulator's layer, that shift instead comes from fits of ours to how tightly its structure is held, made on about 4,000 calculated states. With each face left out in turn, they miss those states' thermal part by 5% on average (about threefold in a rate at 250 °C). They're less sure in the most crowded states, and at a top that is no saddle. On a conductor's layer the same fits are used, and are less sure, since they were made on insulators. They're corrected there by half of their mean miss on the clean face, for that precursor or else for others. Every site is taken to cover 0.2 nm², to match the calculated one, to ignore its neighbours and to trap each molecule that strikes it while it's empty. Desorption follows from that by detailed balance. “At once” marks a constant over kT/h, about 10¹³ s⁻¹, where this theory fails and no spread is given. A reaction's rate is how fast an unreacted site is converted for good, if that were its only reaction. A product can fall back until its by-product leaves, or until a further step uses it up, which is assumed to take a second. Only the time that a site spends unreacted is counted, so a rate can exceed that step's. A layer's group that leaves as a molecule counts as lost only once it's in the gas. An H atom that splits off an arriving molecule on a metal is assumed not to return. The rate includes the wait for a molecule, so it can't exceed the collisions, and methods that all reach that limit may still differ on the barrier. Tunnelling, other conformers and a weakly bound molecule's free gliding are left out, so the spread isn't the whole error. These are single steps on an ideal face, and not rates of growth.", "celsius": [150, 250, 350], "pressures_Pa": {"precursor": 10, "inhibitor": 100, "co-reactant": 100}}, "surfaces": {"TiN(100)": {"is": "bare TiN(100)", "work_function_eV": {"r²SCAN+rVV10": 2.79}}, "SiO₂": {"is": "amorphous SiO₂ with 4.1 OH per nm²", "note": "This is one patch of 1.5 nm² of one glass, whose sites differ from each other and from other patches'. It has strained small rings, and hollows about 5 Å deep.", "slab's_band_edges_from_the_vacuum_eV": {"r²SCAN+rVV10": {"highest_filled": -8.15, "lowest_empty": -1.93}, "HSE06-D3(BJ)": {"highest_filled": -9.09, "lowest_empty": -1.75}}}}, "precursor_on_the_clean_surfaces": {"TiN(100)": {"cell": "1.16 nm², 104 atoms before the gas, 3×3 k-points and 540 eV", "whole_molecule": {"shortest_distances_Å": {"its C to the face's Ti": 2.12, "its O to the face's Ti": 2.11}, "its_most_stretched_bond": "Mo–C, by 9%", "bader_charge_of_the_bound_molecule_e": -1.31, "binding_energy_eV": {"r²SCAN+rVV10": -1.66, "rev-vdW-DF2": -1.1, "optB88-vdW": -1.33, "spread": "0.56 eV (34%)"}, "vibrations": "calculated", "desorption": {"log10_prefactor_per_second_at_250_C": 19.5, "log10_rate_constant_per_second": {"r²SCAN+rVV10": [0.3, 4.0, 6.5], "rev-vdW-DF2": [7.0, 9.4, 11.0], "optB88-vdW": [4.2, 7.2, 9.1], "spread": [6.7, 5.4, 4.5]}}}, "fastest_reaction_by_r²SCAN+rVV10_at_250_C": {"equation": "Mo(CO)₆ → Mo(CO)₅* + CO* (one of its paths)", "doubts": ["Some of these results are doubtful; see the notes after them."], "sort": "scission of its Mo–CO bond", "lengths_at_its_top_Å": {"Mo–C, parting": 2.5}, "bader_charge_of_the_gas's_atoms_at_its_end_e": -1.59, "barrier_eV": {"r²SCAN+rVV10": 0.57, "rev-vdW-DF2": 0.53, "optB88-vdW": 0.51, "spread": "0.06 eV (11%)"}, "top_eV": {"r²SCAN+rVV10": -1.09, "rev-vdW-DF2": -0.57, "optB88-vdW": -0.82, "spread": "0.52 eV (48%)"}, "reaction_energy_eV": {"r²SCAN+rVV10": -2.49, "rev-vdW-DF2": -1.81, "optB88-vdW": -2.11, "spread": "0.68 eV (27%)"}, "vibrations": "calculated", "log10_prefactor_per_second_at_250_C": 13.7, "notes_on_the_results": {"doubts": ["Its saddle is DFT's version of a proposed path's top, and wasn't joined to the reactants and the product, so a higher one may lie on the way.", "Its reaction energy is that of a lower form of the product, to which no way was calculated."]}}, "log10_rate_of_the_fastest_reaction_per_site_per_second": {"r²SCAN+rVV10": [4.2, 4.2, 3.8], "rev-vdW-DF2": [4.1, 1.4, -1.3], "optB88-vdW": [4.2, 3.9, 1.1], "spread": [0.1, 2.8, 5.1]}, "other_reactions": [{"equation": "Mo(CO)₆ → MoC₆O₆*, with new covalent bonds", "no_result": "DFT followed it, but its top, its product or its rate was unsound, so its values are left out. As calculated it wasn't clearly faster than those that are given, though it might be."}, {"equation": "Mo(CO)₆ → Mo(CO)₅* + CO* (one of its paths)", "doubts": ["Some of these results are doubtful; see the notes after them."], "r²SCAN+rVV10": {"top_eV": -0.45, "reaction_energy_eV": -2.49}, "notes_on_the_results": {"doubts": ["Its saddle is very loose, or another motion's.", "Its reaction energy is that of a lower form of the product, to which no way was calculated."]}}]}, "SiO₂": {"cell": "1.45 nm², 101 atoms before the gas, 1×1 k-points and 540 eV", "whole_molecule": {"shortest_distances_Å": {"its O to the face's H": 1.9}, "bader_charge_of_the_bound_molecule_e": 0.0, "binding_energy_eV": {"r²SCAN+rVV10": -0.76, "rev-vdW-DF2": -0.64, "optB88-vdW": -0.95, "HSE06-D3(BJ)": -0.89, "ωB97M-V": -0.78, "spread": "0.31 eV (41%)"}, "vibrations": "calculated", "desorption": {"log10_prefactor_per_second_at_250_C": 17.6, "log10_rate_constant_per_second": {"r²SCAN+rVV10": [9.9, 11.4, 12.3], "rev-vdW-DF2": [11.3, 12.5, "at once"], "optB88-vdW": [7.5, 9.5, 10.8], "HSE06-D3(BJ)": [8.3, 10.1, 11.3], "ωB97M-V": [9.6, 11.1, 12.2], "spread": [3.8, 3.0, null]}}}, "fastest_reaction_by_r²SCAN+rVV10_at_250_C": {"equation": "Mo(CO)₆ → Mo(CO)₅* + CO", "sort": "loss of its CO to the gas", "lengths_at_its_top_Å": {"Mo–C, parting": 3.02, "Mo–O, forming": 2.88}, "barrier_eV": {"r²SCAN+rVV10": 1.13, "rev-vdW-DF2": 1.16, "optB88-vdW": 1.09, "HSE06-D3(BJ)": 1.14, "ωB97M-V": 0.99, "spread": "0.17 eV (15%)"}, "top_eV": {"r²SCAN+rVV10": 0.37, "rev-vdW-DF2": 0.52, "optB88-vdW": 0.14, "HSE06-D3(BJ)": 0.25, "ωB97M-V": 0.22, "spread": "0.38 eV (103%)"}, "reaction_energy_with_the_by_product_in_the_gas_eV": {"r²SCAN+rVV10": 0.25, "rev-vdW-DF2": 0.41, "optB88-vdW": 0.06, "HSE06-D3(BJ)": 0.16, "ωB97M-V": 0.05, "spread": "0.36 eV (144%)"}, "desorption_barrier_of_the_by_product_eV": {"r²SCAN+rVV10": 0.11, "rev-vdW-DF2": 0.09, "optB88-vdW": 0.14, "HSE06-D3(BJ)": 0.12, "ωB97M-V": 0.11, "spread": "0.05 eV (45%)"}, "vibrations": "calculated", "log10_prefactor_per_second_at_250_C": 13.3}, "log10_rate_of_the_fastest_reaction_per_site_per_second": {"r²SCAN+rVV10": [-5.7, -4.7, -4.0], "rev-vdW-DF2": [-7.4, -6.1, -5.2], "optB88-vdW": [-2.9, -2.5, -2.1], "HSE06-D3(BJ)": [-4.2, -3.5, -3.0], "ωB97M-V": [-3.8, -3.2, -2.7], "spread": [4.5, 3.6, 3.1]}}}, "inhibitor_on_the_clean_surfaces": {"TiN(100)": {"cell": "1.16 nm², 104 atoms before the gas, 3×3 k-points and 510 eV", "whole_molecule": {"shortest_distances_Å": {"its N to the face's Ti": 2.59}, "bader_charge_of_the_bound_molecule_e": -0.09, "binding_energy_eV": {"r²SCAN+rVV10": -1.44, "rev-vdW-DF2": -1.21, "optB88-vdW": -1.41, "spread": "0.23 eV (16%)"}, "vibrations": "calculated", "desorption": {"log10_prefactor_per_second_at_250_C": 18.6, "log10_rate_constant_per_second": {"r²SCAN+rVV10": [2.5, 5.6, 7.7], "rev-vdW-DF2": [5.4, 7.9, 9.6], "optB88-vdW": [2.9, 6.0, 8.0], "spread": [2.9, 2.3, 1.9]}}}, "fastest_reaction_by_r²SCAN+rVV10_at_250_C": {"equation": "PhNMe₂ → C₈H₁₀N* + H*, by C–H scission, on the face's metal atoms", "doubts": ["Some of these results are doubtful; see the notes after them."], "sort": "scission of one of its C–H bonds on the face's metal atoms", "lengths_at_its_top_Å": {"C–H, parting": 1.64}, "bader_charge_of_the_gas's_atoms_at_its_end_e": -1.14, "barrier_eV": {"r²SCAN+rVV10": 1.63, "rev-vdW-DF2": 1.7, "optB88-vdW": 1.69, "spread": "0.07 eV (4%)"}, "top_eV": {"r²SCAN+rVV10": 0.19, "rev-vdW-DF2": 0.5, "optB88-vdW": 0.28, "spread": "0.31 eV (163%)"}, "reaction_energy_eV": {"r²SCAN+rVV10": -0.55, "rev-vdW-DF2": -0.12, "optB88-vdW": -0.41, "spread": "0.43 eV (78%)"}, "vibrations": "calculated", "log10_prefactor_per_second_at_250_C": 12.6, "notes_on_the_results": {"doubts": ["By r²SCAN+rVV10 at 250 °C its H could return within a second, so its rate holds only if that H is carried off.", "Its reaction energy is that of a lower form of the product, to which no way was calculated."]}}, "log10_rate_of_the_fastest_reaction_per_site_per_second": {"r²SCAN+rVV10": [-2.0, -1.7], "rev-vdW-DF2": [-6.1, -4.2], "optB88-vdW": [-5.5, -2.8, -2.4]}, "other_reactions": [{"equation": "PhNMe₂ → C₈H₁₀N* + H*, by C–H scission, with the H going to the face's N", "r²SCAN+rVV10": {"top_eV": 0.02, "reaction_energy_eV": -0.26}, "notes_on_the_results": {"doubts": ["At 250 °C its product mostly falls back."]}}]}}, "inhibitor_layers": {"TiN(100)": {"form": "a layer of C₈H₁₀N from PhNMe₂, held by C–Ti and N–Ti bonds (PhNMe₂ → C₈H₁₀N* + ½ H₂)", "doubts": ["Some of these results are doubtful; see the notes after them."], "molecules_in_the_cell": 4, "molecules_per_nm2": 2.2, "height_Å": 5.7, "bonds_to_the_face": {"N–Ti": {"for_each_molecule": 1.0, "mean_Å": 2.4}, "C–Ti": {"for_each_molecule": 1.0, "mean_Å": 2.22}}, "share_of_the_face_hidden_from_above": 0.9, "widest_opening_from_above_Å": 1.2, "widest_opening_with_one_missing_Å": 6.1, "energy_of_adding_the_first_eV": {"r²SCAN+rVV10": -0.61, "rev-vdW-DF2": -0.33, "optB88-vdW": -0.55, "spread": "0.28 eV (46%)"}, "loss_by_H₂": {"equation": "C₈H₁₀N* + H₂ → PhNMe₂ + H*", "top_eV": {"r²SCAN+rVV10": 0.6, "rev-vdW-DF2": 0.63, "optB88-vdW": 0.68, "spread": "0.08 eV (13%)"}, "reaction_energy_with_the_by_product_in_the_gas_eV": {"r²SCAN+rVV10": 1.27, "rev-vdW-DF2": 1.13, "optB88-vdW": 1.41, "spread": "0.28 eV (22%)"}, "vibrations": "calculated", "log10_rate_per_molecule_per_second": {"r²SCAN+rVV10": [-5.7, -3.0, -1.8], "rev-vdW-DF2": [-4.7, -3.1, -2.1], "optB88-vdW": [-7.4, -4.2, -2.5], "spread": [2.7, 1.2, 0.7]}}, "notes_on_the_results": {"doubts": ["The program warned of the cell with 1 molecule (density in vacuum).", "The program warned of the cell with 2 molecules (density in vacuum).", "The program warned of the cell with 3 molecules (density in vacuum).", "The program warned of the cell with 4 molecules (density in vacuum).", "The program warned of the cell with 5 molecules (density in vacuum).", "The program warned of the layer with a hole (density in vacuum)."]}}, "SiO₂": {"no_layer": "No layer was built, since by r²SCAN+rVV10 the whole molecule leaves within a second even at 100 °C, and no reaction that was found would leave a lasting product within an hour at 1 kPa and up to 400 °C."}}, "precursor_on_a_full_layer": {"TiN(100)": {"note": "These take the layer as given, though r²SCAN+rVV10 doesn't show it to stay at 150 or 250 °C.", "cell": "1.78 nm², with 236 atoms in the slab and its layer, 2×2 k-points and a cutoff of 540 eV", "whole_molecule": {"shortest_distances_Å": {"its O to an inhibitor's H": 2.64}, "height_of_its_Mo_above_the_undisturbed_layer's_highest_heavy_atom_Å": 2.7, "bader_charge_of_the_bound_molecule_e": -0.04, "binding_energy_eV": {"r²SCAN+rVV10": -0.51, "rev-vdW-DF2": -0.4, "optB88-vdW": -0.6, "spread": "0.20 eV (39%)"}, "vibrations": "estimated", "desorption": {"log10_prefactor_per_second_at_250_C": 16.4, "log10_rate_constant_per_second": {"r²SCAN+rVV10": [11.7, 12.6, "at once"], "rev-vdW-DF2": ["at once", "at once", "at once"], "optB88-vdW": [10.6, 11.7, 12.4]}}}, "reactions": "No attack on the inhibitor was searched, since none of the usual sorts suits it and this precursor. The clean face's reaction Mo(CO)₆ → MoC₆O₆*, with new covalent bonds wasn't searched here. The products of scission of its Mo–CO bond didn't keep their bonds as DFT relaxed them."}}, "precursor_on_a_layer_with_one_molecule_missing": {"TiN(100)": {"note": "These take the layer as given, though r²SCAN+rVV10 doesn't show it to stay at 150 or 250 °C.", "cell": "1.78 nm², with 217 atoms in the slab and its layer, 2×2 k-points and a cutoff of 540 eV", "whole_molecule": {"shortest_distances_Å": {"its O to the face's Ti": 2.11, "its C to the face's Ti": 2.14}, "height_of_its_Mo_above_the_undisturbed_layer's_highest_heavy_atom_Å": -1.2, "bader_charge_of_the_bound_molecule_e": -1.29, "binding_energy_eV": {"r²SCAN+rVV10": -1.69, "rev-vdW-DF2": -1.16, "optB88-vdW": -1.54, "spread": "0.53 eV (31%)"}, "vibrations": "estimated", "desorption": {"log10_prefactor_per_second_at_250_C": 18.8, "log10_rate_constant_per_second": {"r²SCAN+rVV10": [-0.4, 3.3, 5.8], "rev-vdW-DF2": [5.9, 8.4, 10.1], "optB88-vdW": [1.4, 4.8, 7.0], "spread": [6.3, 5.1, 4.3]}}}, "reactions": "No attack on the inhibitor was searched, since none of the usual sorts suits it and this precursor. The clean face's reaction Mo(CO)₆ → MoC₆O₆*, with new covalent bonds wasn't searched here. The products of scission of its Mo–CO bond didn't keep their bonds as DFT relaxed them."}}, "comparison": {"about": "These are calculated steps on ideal slabs, and no forecast of whether or where a film grows, even where the methods agree. A rule that we built on such steps called 22 of 50 published cases of selective deposition rightly (44%), where always saying “no selectivity” gets 25. What follows comes from the same states as the rates above. The precursor's uptake is how often an empty site gains it for at least a second. Where the bound molecule stays that long, every collision is assumed to count, less any that a calculated saddle before that state turns back. Otherwise it's the collisions times the chance of its likeliest reaction that leaves its central atom there. It has a range where a product can fall back or carry that atom off, or where the whole molecule, if it ignored its neighbours, would fill most sites but leaves within a second, as the further step that uses that state up takes a second or no time. Where r²SCAN+rVV10 has a by-product leave within that second, its calculated exit is the further step, and gives no range. By our own criterion the inhibitor stays where a lone molecule takes the layer's form within 100 s at 100 Pa, and then can't return to the gas within a second. A form that loses an H to a metal, or an acidic one to a bare metallic nitride's N or a metal's adsorbed O (whose hop to the metal is assumed), stays instead unless it's over 0.2 eV uphill in free energy, with that H adsorbed or gone as H₂ at 0.1 Pa, and always where we lack the H's energy. The layer is then taken to be complete, unless heat removes one of its molecules, or takes one over the top of a scission on a metal (other than a β hydrogen's), within a second, which may only thin it, and the precursor then has no rate. Nor has it where a form that wouldn't last crosses such a top, or loses one of two fragments other than H, sooner than it returns to the gas. Otherwise, where no form stays the surface is taken to be clean, though a few molecules may still break there, and where only another form does, whose layer wasn't calculated, the precursor has no rate. A layer is full by our own cut-off on what a further molecule gains, and a missing molecule's site is as it was before the inhibitor came. Further bonds, cross-links and reactions of a molecule's leftover ligands are left out, and only a few sorts of loss were searched. A form that has given off a by-product is assumed not to return, though on a hydroxylated oxide it might, by taking a neighbouring OH's proton.", "the_inhibitor's_fate": {"TiN(100)": {"note": "These leave out its decomposition, which has no calculated rate.", "r²SCAN+rVV10": ["reacts too slowly to stay", "reacts too slowly to stay", "stays unless it decomposes"], "rev-vdW-DF2": ["reacts too slowly to stay", "doesn't stay", "doesn't stay"], "optB88-vdW": ["reacts too slowly to stay", "reacts too slowly to stay", "reacts too slowly to stay"]}, "SiO₂": {"r²SCAN+rVV10": ["doesn't stay", "doesn't stay", "doesn't stay"], "rev-vdW-DF2": ["doesn't stay", "doesn't stay", "doesn't stay"], "optB88-vdW": ["doesn't stay", "doesn't stay", "doesn't stay"], "HSE06-D3(BJ)": ["doesn't stay", "doesn't stay", "doesn't stay"], "ωB97M-V": ["doesn't stay", "doesn't stay", "doesn't stay"]}}, "log10_of_the_precursor's_uptake_on_TiN(100)_over_that_on_SiO₂": {"without the inhibitor": {"r²SCAN+rVV10": [9.9, 8.8, 7.8], "rev-vdW-DF2": [11.5, "7.5 to 9.5", "3.9 to 7.8"], "optB88-vdW": [7.1, 6.4, "3.2 to 6.1"], "spread": [4.4, 3.1, 4.6]}}, "at_250_C": {"the inhibitor": "By r²SCAN+rVV10, on TiN(100) the inhibitor reacts too slowly to stay, and on SiO₂ it doesn't stay. On TiN(100) the inhibitor would react in about 10^2.0 s, so a longer dose or a slightly lower barrier would leave some of it.", "without the inhibitor": "By r²SCAN+rVV10, on TiN(100) the precursor is taken up by reacting (Mo(CO)₆ → Mo(CO)₅* + CO* (one of its paths)), at about 10^4 s⁻¹. On TiN(100) part of that reaction's way has no calculated top, so the rate may be too high. On SiO₂ the precursor is taken up by reacting (Mo(CO)₆ → Mo(CO)₅* + CO), at about 10^-5 s⁻¹. Its calculated uptake is at least tenfold faster on TiN(100) by all 3 methods."}}, "run_times": {"about": "Measured hours of all the calculations that this pair draws on, most of which other records share. A card is a GPU.", "programs": ["dft", "dft", "PET-MAD-S 1.6.0", "simple-dftd3 1.7"], "r²SCAN+rVV10": {"core_hours": 1880.65}, "rev-vdW-DF2": {"core_hours": 111.9}, "optB88-vdW": {"core_hours": 127.09}, "HSE06-D3(BJ)": {"core_hours": 0.02, "card_hours": 0.03}, "ωB97M-V": {"core_hours": 0.05, "card_hours": 0.07}, "searches, and other runs": {"core_hours": 349.25, "card_hours": 0.12}}}